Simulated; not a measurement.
{"formula": "CaRh2Ge2", "space_group": "I4/mmm", "property": "surface energy and work function", "of": {"face": "(0 0 1)", "termination": "half a plane of Ca, with Ge at 1.32 Å beneath it as cut"}, "method": {"name": "r²SCAN on a slab", "program": "dft", "known_error": "In our r²SCAN tests, work functions were 0.2 eV too low on average and up to 0.7 (37 faces of 16 crystals), and five elements' mean surface energies within 21% of measurement; compounds' are untested."}, "notes": ["The surface stress is rough: in our test on one face of a metal, it went from 0.8 to 1.9 N/m with the mesh and the thickness.", "The cut leaves half of one plane on each side, and a face that ends in a whole plane can have very different values.", "The cut breaks 23.3 Ca–Ge (3.21 Å), 23.3 Ca–Rh (3.33 Å) and 5.8 Ge–Ge (2.64 Å) bonds per nm², for the two new faces together.", "The slab is bare and stoichiometric. A learned potential (PET-OMat) chose its cut and starting positions, from which r²SCAN relaxed it. A reconstruction may have been missed, and no other thickness was tried."], "structure": {"cell": {"a": 4.143, "c": 10.41}, "sites": [["Ca", "2a", 0, 0, 0], ["Rh", "4d", 0, 0.5, 0.25], ["Ge", "4e", 0, 0, 0.3733]], "relaxed_in": "r²SCAN", "starting_structure": "a calculated one from the Materials Project", "slab": {"atoms": 30, "thickness_A": 15.6, "surface_cell": {"a": 5.86, "b": 5.86, "gamma": 90.0}}}, "values": {"surface_energy_J_per_m2": 1.06, "work_function_eV": 2.23, "tensile_surface_stress_averaged_over_directions_N_per_m": 0.6, "outer_atoms_move_out_from_slab_middle_A": {"Ca": -0.4}}, "ground_state": {"method": "r²SCAN", "program": "dft", "energy_above_hull_meV_per_atom": 0, "magnetic_order": "none"}, "notes_on_the_results": {"notes": ["Another cut of this face gives 1.05 J/m², as the mean of its two sides."]}, "run_times": {"this_property": ["The learned potential PET-OMat, first guess at the structure, which DFT may not use (5 atoms): 8 s on 4 vCPUs (AMD EPYC).", "The learned potential PET-OMat, screening and relaxations of candidate slabs, 3 runs (at most 112 atoms): from 32 s (1 face) to 2.5 min (13 faces) on 16 vCPUs (AMD EPYC), summing to 3.6 min.", "r²SCAN relaxation in a fixed cell, 5 runs (cell with vacuum): from 15 s (15 atoms, 81 k-points, 4 steps) to 64 s (30 atoms, 45 k-points, 5 steps) on 16 vCPUs (AMD EPYC), summing to 3.9 min.", "r²SCAN single point, 4 runs: from 43 s (5 atoms, 2,548 k-points) to 72 s (5 atoms, 2,450 k-points) on 4 vCPUs (AMD EPYC), summing to 3.7 min.", "r²SCAN single point, 6 runs: from 17 s (10 atoms, 1,190 k-points) to 91 s (30 atoms, 98 k-points, cell with vacuum) on 16 vCPUs (AMD EPYC), summing to 4.9 min.", "Together these used 3.6 vCPU-hours.", "These runs were for 5 cuts of its faces together."]}}